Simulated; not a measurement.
{"formula": "SrIn2O4", "space_group": "Pnma", "property": "point defect", "of": {"defect": "interstitial In"}, "method": {"name": "DD-RSH-CAM supercell at one k-point, with the atoms relaxed from where r²SCAN left them after a search in PBEsol, and corrected for its size, with r²SCAN's changes of energy in a larger supercell of 168 atoms", "program": "VASP 6.6.1, with our DFT code for the band gap and the permittivities, and pydefect 0.10.1 for the correction", "known_error": "This sort of defect wasn't checked systematically, but donors' levels deeper than 0.1 eV were 0.4 eV from measured ones on average, and anion vacancies' 0.2 eV; those tests had no larger supercell and no relaxation in the hybrid."}, "notes": ["Charges from +3 to +1 were calculated, in a supercell of 84 atoms whose images lie 9.8 Å apart. There, at one mean-value k-point, away from Γ, VASP relaxed 26 defect structures with PBEsol, and then, with r²SCAN, the best at each charge that the defect held. A relaxation stops, often at its first step in the second functional, once it is predicted to gain under 4 meV more in the first or 8 meV in the second, and that gain is counted. One that runs out of steps may have up to 50 meV left. The size correction (after Kumagai and Oba) uses a static permittivity of 12.5 to 14.5 by axis.", "Only its likeliest places were calculated, so a lower one may have been missed. Only the nearest neighbours are listed, so longer bonds may be left out.", "In our tests on nine oxides of Zn, Cd or main-group metals, DD-RSH-CAM's gap was always wider than the measured one, by 0.7 eV on average. So this gap may be too wide, and levels may lie nearer one edge or both than is given.", "The remaining notes are on the crystal's structure and ground state.", "The gap in r²SCAN is typically 20 to 30% too narrow, by our tests."], "caution": "Some of these results are doubtful; see the notes after them.", "values": {"host_band_gap_eV": 4.59, "stable_charges": null, "transition_levels": [{"charges": "+3/+1", "above_valence_band_eV": null, "below_conduction_band_eV": null}, {"charges": "+1/0", "above_valence_band_eV": null, "below_conduction_band_eV": null}]}, "structure": {"cell": {"a": 9.85, "b": 3.276, "c": 11.531}, "sites": [["Sr", "4c", 0.2442, 0.25, 0.1526], ["In", "4c", 0.0695, 0.25, 0.3887], ["In", "4c", 0.0812, 0.25, 0.8939], ["O", "4c", 0.0805, 0.25, 0.5745], ["O", "4c", 0.2933, 0.25, 0.8334], ["O", "4c", 0.3792, 0.25, 0.5211], ["O", "4c", 0.4773, 0.25, 0.2828]], "relaxed_in": "r²SCAN", "starting_structure": "a measured one from the Crystallography Open Database"}, "ground_state": {"method": "r²SCAN", "program": "our DFT code", "energy_above_hull_meV_per_atom": 0, "magnetic_order": "none"}, "notes_on_the_results": {"notes": ["VASP then relaxed the perfect cell and three of the defect's structures in DD-RSH-CAM, on the same lattice. The perfect cell's atoms moved by up to 0.03 Å, which gained 0.12 eV, and the defect's structures were given the same moves beforehand. The valence-band top is the perfect cell's highest level, moved by r²SCAN's step from its k-point to the true top. The gap of 4.59 eV is DD-RSH-CAM's by our DFT code on r²SCAN's structure, plus the 0.03 eV by which relaxing widened it at the cell's k-point. DD-RSH-CAM's share of exact exchange falls from 100% at short range to 24% at long range, which is the inverse of the crystal's electronic permittivity, and is half way between at 0.3 Å.", "The study in r²SCAN has these doubts. No charge more negative than +1 was calculated. The defect may rearrange again to take more carriers, so which of those are stable isn't known. The hybrid started only from its structures, so a level beside a charge of 0 isn't settled here either.", "With r²SCAN, VASP also relaxed the states that are stable or nearly so in a larger supercell, of 168 atoms whose images lie 13.9 Å apart, and corrected them likewise. That changed their energies by −0.17 eV at +3 and −0.16 eV at +1. DD-RSH-CAM wasn't run in that cell, and its energies at those charges are given the same changes.", "As the Fermi level rises through the gap, the defect's charge seems to go from +3 to +1, then 0. (+3/+1) isn't settled: at a charge of +2, the search for a trapped electron found only one that has at most a quarter of its orbital on any one atom, and whose depth this method can't give. Such a carrier can still be a small polaron that one atom shares with its neighbours. By r²SCAN or r²SCAN+rVV10, with the self-interaction taken out, most that we examined had over two thirds of their orbital on seven atoms. Whatever that state's energy, the charges +3 and +1 cross 3.44 eV above the valence-band top and 1.16 eV below the conduction-band bottom. The charge of +1 may not be stable at all, since the state at a charge of +2 may lie lower. (+1/0) is shallow: no supercell had that charge, and a hydrogen-like model with a calculated band mass of 0.27 free-electron masses binds it by roughly 0.021 eV. No negative state was found to be stable in the gap.", "Counting from the valence-band top, the study from r²SCAN's energies, in HSE06's gap of 3.5 eV, has (+3/+1) unsettled at 2.68 eV; (+1/0) shallow, about 0.021 eV from the conduction-band bottom by a hydrogen-like model. Not all of that study's levels are settled.", "At a charge of +3, it has 5 O at 2.01 to 2.12 Å, and one Sr atom has moved 0.8 Å away from it. At a charge of +1, it has 4 O at 2.05 to 2.20 Å, and 2 In atoms have moved 0.9 Å away from it.", "The defect's own relaxation in DD-RSH-CAM gained 0.07 eV at +3 and 0.12 eV at +1.", "No run was made at a charge of 0, so a deeper state there isn't ruled out. No run was made at a negative charge, since the search stops where PBEsol shows no level of the defect's own for more electrons, so such a state isn't ruled out.", "These further numbers aren't settled. A state at a charge of +2 isn't counted, since a carrier is held only weakly or loosely, and a distortion that wasn't calculated might trap it. If it is counted, then by DD-RSH-CAM's own states, at +3, +2 and +1, the metastable (+3/+2) lies 0.38 eV below the conduction-band bottom, and the uncounted state at a charge of +2 misses being stable by 0.78 eV. The energy of an electron in a wide orbital depends on the cell. At its one k-point, the perfect crystal's lowest empty level lies 0.79 eV above the conduction-band bottom, and the electron gains up to 0.41 eV by exchange with itself."]}, "run_times": {"this_property": ["Our DFT code, r²SCAN DFPT permittivity and Born charges with their ground state (28 atoms, 48 k-points, further k-points of its own for the field's response): 88 s on 16 vCPUs (AMD EPYC).", "Our DFT code, RPA@r²SCAN dielectric matrix at one q-point with its ground state (28 atoms, 3 k-points, 1,552 empty bands, 150 eV screening cutoff): 34 s on 16 vCPUs (AMD EPYC).", "Our DFT code, DD-RSH-CAM single point (28 atoms, 24 k-points): 81 s on 16 vCPUs (AMD EPYC).", "Our DFT code, DD-RSH-CAM's screened stand-in single point with band energies (28 atoms, 24 k-points, bands at 7 k-points): 3.5 min on 16 vCPUs (AMD EPYC).", "Our DFT code, r²SCAN single point (28 atoms, 24 k-points): 14 s on 4 vCPUs (Intel Xeon 6975P-C).", "Our DFT code, HSE06 single point with band energies (28 atoms, 24 k-points, bands at 7 k-points): 2.5 min on 16 vCPUs (AMD EPYC).", "Our DFT code, r²SCAN single point with band energies (28 atoms, 81 k-points, bands at 4 k-points): 41 s on 4 vCPUs (Intel Xeon Platinum 8259CL).", "Our DFT code, r²SCAN DFPT Γ-point phonons, permittivity and Born charges with their ground state (28 atoms, 48 k-points, further k-points of its own for the field's response): 22 min on 4 vCPUs (Intel Xeon Platinum 8259CL).", "pydefect, finite-size charge corrections, 42 runs: 2 to 5 s each on 4 vCPUs, summing to 1.8 min.", "Its runs, timed or not, include those on the perfect crystal, and the semilocal search for the defect's structures."]}}